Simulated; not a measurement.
{"formula": "Ba2Mg3AuSn4", "space_group": "P-4m2", "property": "plasma frequency and Fermi velocity", "method": {"name": "r²SCAN", "program": "The DFT code and BoltzTraP2 26.3.1", "known_error": "In our tests on 28 metals, its plasma frequencies missed the measured ones by 13% in the median and were mostly too high, most of all in the magnets Fe and FeSn, at 1.7 and 2.6 times the measured."}, "caution": "Some of these results are doubtful; see the notes after them.", "structure": {"cell": {"a": 4.845, "c": 12.045}, "sites": [["Ba", "2g", 0, 0.5, 0.2407], ["Mg", "1a", 0, 0, 0], ["Mg", "2g", 0, 0.5, 0.637], ["Au", "1b", 0.5, 0.5, 0], ["Sn", "1c", 0.5, 0.5, 0.5], ["Sn", "1d", 0, 0, 0.5], ["Sn", "2g", 0, 0.5, 0.8717]], "relaxed_in": "r²SCAN", "starting_structure": "a calculated one from the Alexandria database"}, "values": {"plasma_frequency_eV": null, "rms_fermi_velocity_1e5_m_per_s": null, "resistivity_times_mean_free_path_1e-16_ohm_m2": null}, "ground_state": {"method": "r²SCAN", "program": "dft", "energy_above_hull_meV_per_atom": 84, "magnetic_order": "none"}, "notes_on_the_results": {"notes": ["The sums over the Fermi surface are at 300 K, without spin–orbit coupling. The plasma frequency is Drude's, unscreened. All electrons are taken to have one mean free path λ, which isn't calculated. Correlations that make electrons heavier are left out. The figures below failed a check, so they are only a guide, and aren't given as values.", "The plasma frequency is 3.67 eV in the ab plane and 2.21 along c, with a root mean square of 3.26. The root-mean-square velocity is 5.74 × 10⁵ m/s. On their own k-mesh, these sums have 0.35 states per eV and atom at the Fermi level.", "The resistivity times λ is 23.6 × 10⁻¹⁶ Ω m² in the ab plane and 50.9 along c, with a harmonic mean of 28.7.", "These figures aren't quite converged: between the two densest k-meshes that were used, the lowest, the middle and the highest plasma frequency differ by 0.00, 0.24 and 0.24 eV, and their root mean square by 5%.", "These figures fail our check of the slopes at some points, where the interpolated ones are about 7% too shallow."]}, "run_times": {"this_property": ["r²SCAN single point with band energies (10 atoms, 192 k-points, bands at 40 k-points): 31 s on 4 vCPUs (AMD EPYC).", "r²SCAN single point with band energies, 17 runs (10 atoms, 192 k-points): from 17 s (bands at 84 k-points) to 97 s (bands at 1,786 k-points) on 16 vCPUs (AMD EPYC), summing to 16 min.", "BoltzTraP2, band interpolation and Boltzmann transport, 5 runs (10 atoms, 6 bands): from 4 s (40 irreducible k-points) to 13 s (1,245 irreducible k-points) on 4 vCPUs (AMD EPYC), summing to 41 s.", "BoltzTraP2, band interpolation and Boltzmann transport, 2 runs (10 atoms, 6 bands): 52 s (3,200 irreducible k-points) and 7.0 min (8,932 irreducible k-points) on 32 vCPUs (AMD EPYC).", "Together these used 8.6 vCPU-hours."]}}